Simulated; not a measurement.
{"formula": "LiLa2OsO6", "space_group": "P2_1/c", "property": "surface energy and band edges", "of": {"face": "(0 1 1)", "terminations": ["O, with La at 0.14 Å, O at 0.30 Å and 3 O at 0.43 Å beneath it as cut", "2 Li, with O at 0.80 Å beneath it as cut"]}, "method": {"name": "r²SCAN on a slab", "program": "dft"}, "notes": ["The cut breaks 14.8 La–O (2.44 to 2.77 Å) and 11.1 Li–O (2.09 to 2.13 Å) bonds per nm², for the two new faces together.", "The slab's two sides differ, so its energy and stress are their means, and any pair of numbers is in the order of the terminations.", "The slab is bare and stoichiometric. A learned potential (PET-OMat) chose its cut.", "The values leave out spin–orbit coupling.", "The remaining notes are on the crystal's structure and ground state.", "With spin–orbit coupling a gap in r²SCAN is usually too narrow, so it needn't be nearer the real one than the gap without.", "The magnetic orders were compared without spin–orbit coupling, which is strong on Os, and can change which is lowest.", "r²SCAN can choose the wrong magnetic order, or give one to a crystal that really has none."], "caution": "Some of these results are doubtful; see the notes after them.", "structure": {"cell": {"a": 5.562, "b": 5.674, "c": 9.628, "beta": 125.14}, "sites": [["Li", "2a", 0, 0, 0], ["La", "4e", 0.2396, 0.0479, 0.7489], ["Os", "2d", 0.5, 0, 0.5], ["O", "4e", 0.1745, 0.1979, 0.4578], ["O", "4e", 0.2596, 0.7179, 0.455], ["O", "4e", 0.3399, 0.0208, 0.2578]], "relaxed_in": "r²SCAN", "starting_structure": "a calculated one from the Materials Project", "slab": {"atoms": 200, "thickness_A": 23.0, "surface_cell": {"a": 11.12, "b": 11.17, "gamma": 119.7}}}, "values": {"mean_surface_energy_J_per_m2": null, "ionisation_energy_eV": null, "electron_affinity_eV": null}, "ground_state": {"method": "r²SCAN", "program": "dft", "energy_above_hull_meV_per_atom": 0, "magnetic_order": "antiferromagnetic"}, "notes_on_the_results": {"notes": ["As cut, the slab has an electric field inside, from a polar cut or from charge that passes between its sides, and it wasn't relaxed. Another termination of this face needn't have one. Such a field tilts a slab's levels, and makes its energy depend on its thickness. So its figures are unreliable, and none is given as a value.", "The remaining notes are on the crystal's structure and ground state.", "The ground state's band edges weren't searched for again with spin–orbit coupling, so its gap with that may be too wide.", "Without a U, the gap in r²SCAN of a compound with moments on an open d shell can be several times too narrow."], "on_the_method": {"known_error": "None applies, since it gives no value."}}, "run_times": {"this_property": ["The learned potential PET-OMat, first guess at the structure, which DFT may not use (40 atoms): 8 s on 4 vCPUs (Intel Xeon).", "The learned potential PET-OMat, screening and relaxations of candidate slabs, 4 runs: from 2.3 min (at most 96 atoms, 1 face) to 14 min (at most 200 atoms, 8 faces) on 16 vCPUs, summing to 25 min.", "r²SCAN single point, 15 runs (spin-polarised): from 15 s (40 atoms, 24 k-points) to 5.8 min (120 atoms, 9 k-points, cell with vacuum) on 16 vCPUs (AMD EPYC), summing to 34 min.", "r²SCAN single point, 3 runs (spin-polarised, cell with vacuum): from 9.3 min (120 atoms, 49 k-points) to 24 min (200 atoms, 25 k-points) on 32 vCPUs, summing to 49 min.", "r²SCAN relaxation in a fixed cell, 5 runs (spin-polarised, cell with vacuum): from 1.7 min (80 atoms, 6 k-points, 8 steps) to 6.0 min (120 atoms, 4 k-points, 11 steps) on 16 vCPUs (AMD EPYC), summing to 22 min.", "r²SCAN single point with band energies, 3 runs (spin-polarised): from 17 s (40 atoms, 16 k-points, bands at 1 k-point) to 8.0 min (120 atoms, 12 k-points, bands at 17 k-points, cell with vacuum) on 16 vCPUs (AMD EPYC), summing to 15 min.", "HSE06 single point (40 atoms, 16 k-points, spin-polarised): 39 s on 32 vCPUs (AMD EPYC).", "HSE06 single point, 2 runs (80 atoms, spin-polarised, cell with vacuum): 3.7 min (4 k-points) and 12 min (6 k-points) on 16 vCPUs (AMD EPYC).", "Together these used 56 vCPU-hours.", "These runs were for 6 cuts of its faces together."]}}